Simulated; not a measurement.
{"formula": "ZnAl2O4", "space_group": "Fd-3m", "property": "a calculation that gave no result", "of": {"calculation": "the study of a defect in HSE06", "settings": {"put": "Er", "on": "Zn", "light": true}}, "method": {"name": "the study of a defect in HSE06, for the crystal as relaxed in r²SCAN", "program": "VASP 6.6.1"}, "notes": ["The remaining notes are on the crystal's structure and ground state.", "The gap in r²SCAN is typically 20 to 30% too narrow, by our tests."], "structure": {"origin_choice": 2, "cell": {"a": 8.079}, "sites": [["Zn", "8a", 0.125, 0.125, 0.125], ["Al", "16d", 0.5, 0.5, 0.5], ["O", "32e", 0.2641, 0.2641, 0.2641]], "relaxed_in": "r²SCAN", "starting_structure": "a measured one from the Crystallography Open Database"}, "ground_state": {"method": "r²SCAN", "program": "our DFT code", "energy_above_hull_meV_per_atom": 0, "magnetic_order": "none"}, "notes_on_the_results": {"notes": ["Not enough of the hybrid's runs finished soundly to give an energy."]}, "run_times": {"this_calculation": ["Our DFT code, r²SCAN single point (14 atoms, 4×4×4 k-mesh): 7 s on 4 vCPUs (Intel Xeon Platinum 8488C).", "Our DFT code, HSE06 single point (14 atoms, 4×4×4 k-mesh): 12 s on 16 vCPUs (AMD EPYC).", "Our DFT code, r²SCAN single point with band energies (14 atoms, 5×5×5 k-mesh, bands at 4 k-points): 7 s on 4 vCPUs (AMD EPYC).", "Our DFT code, r²SCAN DFPT Γ-point phonons, permittivity and Born charges with their ground state (14 atoms, 4×4×4 k-mesh, further k-points of its own for the field's response): 27 s on 4 vCPUs (Intel Xeon 6975P-C).", "pydefect, finite-size charge corrections, 11 runs: 2 to 3 s each on 4 vCPUs, summing to 26 s."]}}